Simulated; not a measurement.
{"property": "migration barrier of a dopant or an impurity", "host": "LaAlO3", "host_structure": "rhombohedral", "guest": "C", "defect": "interstitial C", "charge": -2, "unpaired_electrons": 0, "choice_of_charge": "A rough first look in r²SCAN tried the charges +4, +2, 0 and −2. This one was taken as the lowest of those over part of the gap. It needn't be the stable one at a given Fermi level.", "definition": "The highest point of the lowest path that was found on which the guest can travel without end in at least one direction, counted from the defect's lowest form (a form is a relaxed local minimum), at a fixed charge and spin. As for diffusion in equilibrium, the path needn't pass through that form, though a guest that starts there has to get out of it first. The guest may take a host atom's site while that atom stays beside it (within 3.3 Å for the lowest form, unless the path has a lower one, and about 4.7 Å on the way, or 0.3 Å more in the larger cell). It leaves out the energy to form the defect, and any trapping at others.", "method": "Plane-wave PAW DFT in our DFT code, on the host's r²SCAN lattice, with the supercell fixed and all atoms free. Forms were relaxed from many starts and joined by climbing-image elastic bands, in r²SCAN at 420 eV, in 80 sites with one mean-value k-point. The search then went on from its low forms and hops in 270 sites with the Γ point. In all it took 205 relaxations and 155 bands in r²SCAN. r²SCAN's barrier is from single points on the deciding structures, at 520 eV with one mean-value k-point. HSE06's adds to each of those the change from r²SCAN to HSE06 in the 80-site cell, where both relaxed the forms and the bands. HSE06 had no search of its own. The barrier has no spin polarisation. Single points at 420 eV, with the searches' k-points, then tested the lowest form and the highest saddle against r²SCAN's triplet and, if that lay under 2.5 eV above, against a start with opposite spins. Warnings about magnetism can come from those. A charged cell has a uniform background, and no correction, which would nearly cancel in a barrier. There is no zero-point, thermal, spin–orbit or added dispersion term.", "known_errors": "Against measured barriers of interstitials, r²SCAN missed 13 in covalent semiconductors, mostly silicon, by 0.11 eV on average (at worst 0.75 too low); 5 of H, Li and He in TiO₂, SnO₂ and In₂O₃ by 0.42 eV on average (at worst 1.15 too low); and 10 loosely measured ones, most in nitrides, by 0.43 eV on average (at worst 1.15 too low). HSE06 did about as well. None was of a halogen or in HfO₂, ZrO₂ or Al₂O₃, and a measured barrier can include trapping or be along a harder direction. The search can miss a lower form or path. A second one, with other random starts and twice the effort, moved 3 of 97 barriers by over 0.1 eV. VASP, on the same structures, came within 0.02 eV of 18 r²SCAN barriers of closed-shell defects in hosts with a gap, on average, and 0.11 at worst.", "migration_barrier_eV": {"r2SCAN": 2.13, "HSE06": 2.24}, "r2SCAN_barrier_is_for_travel": "in all three dimensions, to within about 0.05 eV", "directions": {"about": "These are r²SCAN's as relaxed, and those by extent count from form A. Directions and planes are in the conventional cell, and stand for their equivalents, which together may span more dimensions than one path does. All but the lowest had a lighter search, and so are upper bounds.", "r2SCAN_barriers_by_extent_of_travel_eV": {"within the (0 0 1) plane": 2.12, "in all three dimensions": 2.14}}, "path": {"about": "Structures and energies here are r²SCAN's as relaxed, before the final single points, and energies count from form A. A letter stands for all of a form's copies by symmetry, and a hop may be taken either way. Up to five of the lowest forms are listed, with those on the path. Other atoms than those named may lie well off their sites.", "forms": {"A": {"r2SCAN_energy_eV": 0.0, "is": "C on a site of O, with a displaced O atom 1.4 Å from it. Nearest to the guest are 1 O at 1.45 Å and 1 Al at 1.92 Å."}, "B": {"r2SCAN_energy_eV": 0.02, "is": "C on a site of O, with a displaced O atom 1.4 Å from it. Nearest to the guest are 1 O at 1.45 Å and 1 Al at 1.92 Å."}, "C": {"r2SCAN_energy_eV": 0.02, "is": "C on a site of O, with a displaced O atom 1.4 Å from it. Nearest to the guest are 1 O at 1.45 Å and 1 Al at 1.93 Å."}, "D": {"r2SCAN_energy_eV": 0.03, "is": "C on a site of O, with a displaced O atom 1.4 Å from it. Nearest to the guest are 1 O at 1.45 Å and 1 Al at 1.92 Å."}, "E": {"r2SCAN_energy_eV": 0.03, "is": "C on a site of O, with a displaced O atom 1.4 Å from it. Nearest to the guest are 1 O at 1.45 Å and 1 Al at 1.92 Å."}}, "hops": [{"hop": 1, "between": ["A", "A"], "largest_moves": "C by 2.3 Å and O by 1.1 Å", "r2SCAN_energies_along_it_eV": [0.0, 0.44, 2.12, 1.22, 0.34, 0.12, 0.05, 0.0], "is_the_highest": true}, {"hop": 2, "between": ["A", "B"], "largest_moves": "O by 1.2 Å", "r2SCAN_energies_along_it_eV": [0.0, 0.08, 0.25, 0.06, 0.02]}, {"hop": 3, "between": ["A", "B"], "largest_moves": "O by 1.5 Å", "r2SCAN_energies_along_it_eV": [0.0, 0.09, 0.06, 0.18, 0.15, 0.03, 0.02]}], "a_sequence_of_hops_that_repeats": [1, 2, 3], "at_the_highest_saddle": "Nearest to the guest are 2 O at 1.83 to 2.03 Å, 1 Al at 1.83 Å and 2 La at 2.25 to 2.27 Å.", "in_HSE06": "Its value is from another path than this one, which comes close in r²SCAN."}, "r2SCAN_as_relaxed_by_sites_in_the_supercell_eV": {"80": 2.19, "270": 2.12, "80, for the larger cell's form and saddle": 2.19}, "structures": {"about": "The cells are the host's r²SCAN ones. The atoms are those within 4.5 Å of the guest, in Å from it, as r²SCAN relaxed them. The saddle needn't lie beside the lowest form.", "space_group": "R-3c (167)", "conventional_cell_ang": [[5.368, 0.0, 0.0], [-2.684, 4.649, 0.0], [0.0, 0.0, 13.11]], "supercell_ang": [[-8.052, -4.649, 13.11], [-8.052, 4.649, -13.11], [0.0, -9.297, -13.11]], "lowest_form": ["C 0.00 0.00 0.00", "O 0.60 1.26 0.39", "Al -1.27 -0.71 1.25", "Al 1.60 0.92 -1.09", "La -1.12 -0.63 -2.06", "La 1.45 -2.13 0.11", "O -1.14 -2.32 0.20", "La -1.28 2.42 0.08", "O 1.53 -0.60 -2.28", "O -2.82 -0.07 0.21", "O 2.83 0.00 0.04", "O -1.37 0.88 2.32", "O 0.14 -1.39 2.47", "O 0.31 1.83 -2.16", "La 1.51 0.80 2.38", "O 2.07 2.84 -0.15", "O -2.43 1.55 -2.03", "O 0.25 -3.04 -2.04", "O -2.48 -1.57 2.35", "O 0.29 3.12 2.32", "O 3.00 1.52 -2.15", "O 2.89 -1.51 2.31", "Al -1.19 -3.75 -0.98", "Al -3.91 0.87 -0.99", "Al -1.16 2.44 -3.19", "Al 1.53 -2.21 -3.21", "O -2.45 -2.85 -2.10", "Al -1.17 2.43 3.37", "Al 1.50 -2.24 3.42", "Al 4.19 -0.65 1.18", "La -3.87 -2.23 0.10", "O -1.04 0.87 -4.26", "Al 1.56 4.04 1.16"], "highest_saddle": ["C 0.00 0.00 0.00", "O 1.80 0.03 0.30", "Al 0.15 -1.08 1.47", "O -1.96 -0.42 0.32", "La 0.19 2.24 0.20", "La 0.16 -0.96 -2.05", "O -0.02 0.52 2.65", "O 0.39 -2.67 0.34", "O -1.26 1.32 -2.12", "Al -2.66 0.64 -0.94", "O 1.58 1.53 -2.02", "Al 2.91 0.67 -0.96", "O -2.43 2.18 0.17", "O -1.13 -1.92 2.42", "O 1.57 -1.60 2.46", "La -2.52 0.62 2.33", "O 2.73 -0.92 -2.04", "O -2.79 -0.90 -2.09", "La -2.58 -2.55 0.18", "La 2.83 -2.42 0.18", "La 2.83 0.63 2.38", "Al 0.14 2.16 -3.09", "O 3.08 2.28 0.11", "O -1.17 -3.13 -1.94", "O 1.55 2.81 2.33", "O -1.16 3.04 2.42", "Al 0.15 2.16 3.51", "Al 0.15 -4.05 -0.88", "O 1.53 -3.37 -2.03", "O 0.00 3.73 -2.00", "O 4.25 -0.24 0.09", "O -4.28 0.09 0.04", "O 0.32 0.63 -4.22"]}, "warnings_in_any_run_including_those_set_aside": {"cutoff_below_recommended": "The cutoff of 420 eV is below the recommended 500 eV.", "neb_end_point": "The last end point is at least 0.029 eV higher than another geometry on the same side of the energy maximum, so the barrier from this end point is underestimated.", "barrier_in_doubt": "The path is highest at an end point, so it has no barrier, to the accuracy of force_tolerance.", "lost_moment": "An atom or the cell lost its initial magnetic moment."}, "run_times": ["a first look at one charge, with several r²SCAN relaxations side by side, in our DFT code (81 atoms): 346 s on 16 vCPUs (AMD EPYC).", "a stretch of the search, which is many r²SCAN relaxations and elastic bands, in our DFT code, 9 runs (81 to 271 atoms): 550 to 7,509 s each on 16 vCPUs (AMD EPYC).", "r²SCAN single point, in our DFT code, 2 runs (81 atoms): 21 to 22 s each on 16 vCPUs (AMD EPYC).", "r²SCAN single point, at the higher cutoff and on the finer mesh, in our DFT code, 5 runs (271 atoms): 93 to 140 s each on 16 vCPUs (AMD EPYC, Intel Xeon).", "relaxations in r²SCAN and then in HSE06, in our DFT code, 3 runs (81 atoms): 83 to 104 s each on 16 vCPUs (AMD EPYC).", "elastic bands in r²SCAN and then in HSE06, with their ends' relaxations, in our DFT code, 2 runs (81 atoms): 343 to 544 s each on 16 vCPUs (AMD EPYC).", "HSE06 single point, in our DFT code (81 atoms): 55 s on 16 vCPUs (AMD EPYC).", "r²SCAN single points that test a closed shell against spin-polarised states, in our DFT code (271 atoms): 374 s on 16 vCPUs (AMD EPYC).", "r²SCAN and HSE06 single points that test a closed shell against spin-polarised states, in our DFT code, 2 runs (81 atoms): 278 to 292 s each on 16 vCPUs (AMD EPYC)."]}